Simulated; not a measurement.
{"material": "amorphous SiO₂/largely crystalline HfO₂ with an oxide layer of 50% Ce and 50% Sn", "family": "dipole layers between amorphous silica and largely crystalline hafnia", "design": {"dopant": "Sn", "codopant": "Ce", "share": 50}, "added_cations_1e14_per_cm2": {"Ce": 3.63, "Sn": 3.63}, "method": "Learned potentials made this structure. NEP89 quenched the two films, and PET-MAD relaxed them, and then, with every mass set to 25 u, melted the middle of the stack at 5000 K, held it at 3200 K for 4.5 ps, cooled it to 1400 K in 9 ps and then to 100 K, and relaxed it. r²SCAN at 500 eV (PAW, Γ point, dipole correction) then relaxed it for up to 12 steps, towards 0.12 eV/Å. Atoms tagged 0 stayed where the potentials put them, and those tagged 2 moved as one body. The undoped stacks' and crystalline oxides' values were calculated beforehand in the DFT code, with the same PAW files. A threshold shift is the vacuum step of a blank, which is the same stack with a layer of HfO₂, less this stack's.", "check_against_measurements": "This method missed its check: for six elements, differences between mean shifts were 0.32 V off, where 0.25 was allowed and predicting no change gives 0.44. That supports a large change's direction, and not its size. The other quantities are unchecked. No measured shift was compared for Ce. No measured shift was compared for Sn.", "limits": "There is no silicon channel, gate metal or fixed charge, and the layer was put at the interface by hand. The potentials have no explicit long-range electrostatics. PET-MAD's energies favour large dipoles more than r²SCAN's do, so it probably exaggerates differences between layers. The slab's free faces can set its gap. The melt's height is fixed by an assumed volume for each oxide, which the added thickness mostly repeats.", "note": "This is one small glass. Its step scatters from glass to glass by 0.6 to 1.2 V, depending on the layer, so only the mean of many is a prediction. A state's shares are as the DFT code divides it among the atoms, and another division would give other shares.", "zero_of_the_shifts": "The blank only adds HfO₂ to HfO₂, which should shift nothing, yet its vacuum step lies 0.26 ± 0.05 V from that of the stack with no layer, for an unknown cause. So the zero of these shifts is unsure by about that much, and those from the blank were mostly more negative than the measured ones.", "threshold_shift_of_all_cells_V": {"mean": -0.331, "standard_error": 0.055, "cells": 119, "mean_from_the_stack_with_no_layer": -0.073}, "r2SCAN": {"vacuum_step_hafnia_less_silica_eV": -1.22, "slab_gap_eV": 1.006, "highest_filled_state_shares": {"Si": 0.0, "O": 0.96, "Hf": 0.04, "Sn": 0.0, "Ce": 0.0}, "lowest_empty_state_shares": {"Si": 0.0, "O": 0.04, "Hf": 0.0, "Sn": 0.0, "Ce": 0.96}, "threshold_shift_V": -0.697, "largest_force_left_eV_per_angstrom": 0.682, "dopants": {"Ce": {"effective_coordination_number": 4.58, "oxygen_bond_angstrom": 2.203, "share_of_its_oxygens_on_Si": 0.62, "share_of_its_oxygens_on_Hf": 0.25}, "Sn": {"effective_coordination_number": 5.15, "oxygen_bond_angstrom": 2.045, "share_of_its_oxygens_on_Si": 0.45, "share_of_its_oxygens_on_Hf": 0.55}}, "Si_O_Si_bridges": 39, "oxygens_on_one_Si": 18, "O_O_bonds": 0}, "structure_from_the_learned_potentials": {"cell_angstrom": [10.5, 10.5, 29.0], "elements": "Si Si O O Si O Si O O O O O Si O O O Si O O O O Si O O Si O O O O O Si O O O O O O Si O O Si O O O Si O O O O O O Si O Si O O O Si O Si Si O Si Si Si Si Si O Si O Si O O O O Hf O Hf O O Hf O O Hf Hf Hf O Hf Hf O Hf O O O O O O O O Hf Hf O O O Hf Hf O Hf O O O O O Hf O O Hf Hf O O O Hf O O O O O Hf O O O Hf Hf O O O O Hf Hf Hf O O O O O Sn Ce Sn O Sn O O O Ce O O Sn O O O O Ce O Ce O O O O", "tags": "111011001010100101001111001110011000111011100111001000000111101000000110222122221111121121111222212122212212221121122211112111211122212211212121111111111111111111111111", "positions_angstrom": [[9.556, 6.192, 13.782], [8.733, 2.035, 10.673], [9.654, 7.216, 9.916], [8.092, 8.083, 7.601], [0.237, 2.918, 8.917], [10.441, 5.595, 12.549], [3.524, 4.917, 7.627], [3.116, 3.634, 6.682], [10.237, 1.768, 10.009], [4.098, 6.416, 5.135], [2.753, 3.394, 13.385], [0.769, 2.7, 5.706], [3.633, 7.763, 15.508], [2.774, 8.664, 6.105], [2.64, 6.227, 7.268], [7.696, 5.944, 11.219], [5.498, 5.743, 5.767], [0.464, 4.327, 9.674], [1.29, 6.825, 5.179], [4.812, 10.078, 5.699], [5.964, 6.969, 9.611], [4.692, 3.503, 9.779], [8.611, 3.588, 10.934], [2.533, 0.34, 10.456], [6.309, 0.128, 5.893], [5.06, 5.32, 7.274], [4.519, 6.738, 11.861], [4.054, 3.093, 11.214], [3.525, 4.431, 9.149], [6.863, 2.955, 7.336], [2.055, 2.389, 6.662], [5.086, 2.186, 8.919], [5.109, 8.287, 15.765], [10.346, 6.828, 7.52], [1.585, 2.335, 8.22], [8.13, 5.674, 8.614], [0.222, 6.296, 14.932], [7.224, 7.995, 13.207], [8.776, 7.569, 13.304], [6.619, 6.899, 5.711], [3.849, 10.178, 9.78], [6.44, 8.498, 11.803], [5.351, 2.252, 18.186], [3.594, 10.123, 8.134], [2.75, 7.057, 5.874], [7.629, 1.55, 9.561], [6.054, 4.346, 9.896], [3.105, 0.397, 13.426], [6.418, 1.572, 5.134], [9.166, 7.465, 5.279], [2.572, 8.848, 14.95], [3.431, 10.082, 6.528], [10.021, 4.987, 5.769], [7.791, 7.989, 5.994], [2.642, 0.963, 6.164], [6.151, 4.342, 5.16], [6.517, 0.387, 7.478], [4.27, 3.301, 12.827], [3.685, 6.512, 14.369], [5.258, 7.749, 10.828], [2.249, 10.419, 14.72], [9.66, 3.036, 7.689], [6.948, 5.682, 9.822], [9.029, 7.041, 8.44], [10.364, 6.546, 5.909], [6.956, 3.012, 5.703], [6.589, 1.735, 8.364], [8.534, 3.008, 5.307], [9.867, 3.431, 6.114], [8.362, 1.114, 11.978], [4.901, 6.181, 13.312], [7.341, 9.453, 5.44], [6.006, 7.345, 23.86], [8.398, 9.094, 21.853], [3.198, 0.344, 23.808], [3.956, 3.881, 18.292], [5.677, 2.095, 22.049], [9.815, 0.341, 22.338], [6.006, 0.345, 23.86], [3.149, 9.096, 21.851], [8.86, 7.311, 18.354], [10.231, 0.138, 20.147], [10.185, 5.628, 18.188], [9.014, 0.294, 18.482], [8.998, 3.796, 18.539], [7.15, 9.094, 23.438], [2.869, 1.959, 18.477], [6.441, 2.097, 19.961], [4.564, 7.345, 22.333], [7.362, 1.863, 14.508], [0.928, 9.041, 19.748], [5.148, 2.048, 13.284], [7.665, 5.464, 18.111], [5.677, 5.594, 22.048], [3.148, 2.096, 21.851], [0.756, 0.341, 23.864], [3.148, 5.598, 21.851], [5.912, 4.01, 16.196], [8.446, 3.846, 23.812], [6.283, 5.58, 19.824], [1.902, 5.592, 23.438], [6.006, 3.846, 23.862], [0.427, 9.093, 22.05], [2.982, 7.048, 16.802], [7.151, 5.594, 23.439], [1.901, 2.092, 23.438], [5.169, 0.274, 10.623], [7.151, 2.094, 23.439], [0.756, 3.843, 23.866], [3.197, 3.844, 23.806], [4.964, 7.355, 20.298], [2.074, 7.265, 19.766], [8.398, 2.096, 21.854], [3.683, 7.53, 18.639], [8.385, 0.354, 16.38], [3.198, 7.345, 23.81], [9.814, 7.342, 22.339], [4.565, 3.846, 22.334], [4.943, 0.412, 20.092], [4.951, 3.826, 20.204], [7.483, 0.299, 19.998], [0.867, 5.561, 19.859], [0.426, 5.592, 22.052], [7.055, 9.377, 14.088], [4.069, 8.609, 10.202], [7.437, 7.3, 19.825], [0.426, 2.093, 22.053], [4.14, 0.377, 18.148], [10.142, 3.959, 20.212], [7.855, 7.327, 16.362], [0.758, 7.342, 23.863], [1.903, 9.091, 23.437], [9.814, 3.842, 22.339], [10.094, 7.374, 20.181], [8.447, 7.345, 23.813], [8.447, 0.343, 23.811], [2.573, 0.668, 16.172], [6.403, 9.079, 19.899], [4.566, 0.346, 22.335], [6.816, 2.16, 16.475], [5.676, 9.095, 22.048], [7.67, 9.14, 18.158], [8.398, 5.597, 21.853], [4.885, 5.731, 18.353], [2.789, 3.828, 16.546], [1.528, 2.204, 17.029], [9.427, 1.776, 14.413], [9.61, 5.343, 10.778], [5.105, 4.608, 13.235], [6.868, 9.256, 16.193], [7.824, 2.034, 18.357], [8.43, 5.142, 14.298], [5.11, 8.98, 18.351], [1.715, 1.442, 12.096], [2.633, 9.526, 18.693], [10.215, 8.971, 18.141], [7.441, 5.287, 16.017], [6.288, 6.817, 13.833], [5.657, 0.381, 16.589], [0.733, 0.315, 14.231], [0.575, 3.031, 15.446], [1.749, 4.816, 14.884], [7.447, 3.877, 19.961], [6.267, 0.546, 12.442], [2.36, 4.591, 19.133], [10.307, 1.998, 17.997], [0.097, 2.489, 12.746], [8.498, 3.54, 16.478]]}, "structure_after_r2SCAN": {"cell_angstrom": [10.5, 10.5, 29.0], "elements": "Si Si O O Si O Si O O O O O Si O O O Si O O O O Si O O Si O O O O O Si O O O O O O Si O O Si O O O Si O O O O O O Si O Si O O O Si O Si Si O Si Si Si Si Si O Si O Si O O O O Hf O Hf O O Hf O O Hf Hf Hf O Hf Hf O Hf O O O O O O O O Hf Hf O O O Hf Hf O Hf O O O O O Hf O O Hf Hf O O O Hf O O O O O Hf O O O Hf Hf O O O O Hf Hf Hf O O O O O Sn Ce Sn O Sn O O O Ce O O Sn O O O O Ce O Ce O O O O", "tags": "111011001010100101001111001110011000111011100111001000000111101000000110222122221111121121111222212122212212221121122211112111211122212211212121111111111111111111111111", "positions_angstrom": [[9.208, 5.977, 13.767], [8.672, 1.966, 10.72], [9.656, 7.16, 9.929], [8.092, 8.083, 7.601], [0.21, 2.875, 8.912], [10.244, 5.432, 12.619], [3.524, 4.917, 7.627], [3.116, 3.634, 6.682], [10.184, 1.716, 10.003], [4.098, 6.416, 5.135], [2.413, 3.392, 13.087], [0.769, 2.7, 5.706], [3.084, 7.481, 15.19], [2.774, 8.664, 6.105], [2.64, 6.227, 7.268], [7.623, 5.912, 11.16], [5.498, 5.743, 5.767], [0.436, 4.244, 9.74], [1.29, 6.825, 5.179], [4.812, 10.078, 5.699], [5.908, 6.954, 9.496], [4.701, 3.485, 9.736], [8.584, 3.511, 11.046], [2.487, 0.294, 10.359], [6.309, 0.128, 5.893], [5.06, 5.32, 7.274], [4.424, 6.386, 11.604], [4.128, 3.032, 11.167], [3.516, 4.422, 9.149], [6.863, 2.955, 7.336], [2.055, 2.389, 6.662], [5.076, 2.161, 8.889], [4.469, 8.227, 15.304], [10.346, 6.828, 7.52], [1.585, 2.335, 8.22], [8.13, 5.674, 8.614], [-0.228, 6.054, 15.006], [6.93, 7.786, 13.171], [8.48, 7.366, 13.293], [6.619, 6.899, 5.711], [3.81, 10.1, 9.757], [6.188, 8.341, 11.789], [5.151, 1.859, 17.959], [3.594, 10.123, 8.134], [2.75, 7.057, 5.874], [7.639, 1.562, 9.53], [6.066, 4.317, 9.821], [2.201, 0.024, 13.267], [6.418, 1.572, 5.134], [9.166, 7.465, 5.279], [1.835, 8.452, 14.841], [3.431, 10.082, 6.528], [10.021, 4.987, 5.769], [7.791, 7.989, 5.994], [2.642, 0.963, 6.164], [6.151, 4.342, 5.16], [6.517, 0.387, 7.478], [3.986, 3.12, 12.792], [3.237, 6.33, 13.964], [5.107, 7.595, 10.738], [1.587, 10.047, 14.681], [9.66, 3.036, 7.689], [6.899, 5.683, 9.747], [9.029, 7.041, 8.44], [10.364, 6.546, 5.909], [6.956, 3.012, 5.703], [6.589, 1.735, 8.364], [8.534, 3.008, 5.307], [9.867, 3.431, 6.114], [8.126, 0.997, 11.937], [4.612, 5.936, 13.133], [7.341, 9.453, 5.44], [5.767, 6.994, 23.528], [8.159, 8.743, 21.52], [2.959, -0.006, 23.475], [3.908, 3.592, 17.818], [5.438, 1.744, 21.717], [9.576, -0.01, 22.006], [5.766, -0.006, 23.528], [2.909, 8.745, 21.518], [8.659, 6.98, 18.045], [10.017, -0.182, 19.82], [10.013, 5.29, 17.874], [8.79, -0.015, 18.168], [8.82, 3.454, 18.249], [6.91, 8.743, 23.105], [2.687, 1.72, 18.189], [6.251, 1.78, 19.71], [4.325, 6.994, 22.001], [6.867, 1.57, 14.244], [0.686, 8.693, 19.44], [4.44, 1.665, 13.289], [7.517, 5.094, 17.849], [5.438, 5.243, 21.716], [2.909, 1.745, 21.519], [0.517, -0.009, 23.531], [2.909, 5.247, 21.519], [5.515, 3.641, 16.176], [8.207, 3.495, 23.48], [6.113, 5.242, 19.558], [1.662, 5.241, 23.106], [5.766, 3.495, 23.53], [0.187, 8.742, 21.718], [2.691, 6.558, 16.474], [6.912, 5.243, 23.106], [1.662, 1.742, 23.106], [5.121, 0.194, 10.575], [6.911, 1.743, 23.106], [0.517, 3.492, 23.534], [2.957, 3.494, 23.474], [4.716, 7.024, 19.975], [1.843, 6.958, 19.54], [8.158, 1.745, 21.522], [3.423, 7.06, 18.343], [8.069, 0.329, 16.16], [2.958, 6.994, 23.477], [9.574, 6.992, 22.006], [4.326, 3.495, 22.002], [4.685, -0.023, 19.779], [4.743, 3.521, 19.846], [7.237, -0.054, 19.69], [0.718, 5.214, 19.516], [0.186, 5.242, 21.719], [6.767, 9.13, 14.096], [3.93, 8.526, 10.208], [7.22, 6.989, 19.488], [0.186, 1.742, 21.721], [3.824, 0.029, 17.895], [10.008, 3.6, 19.873], [7.297, 6.951, 16.173], [0.518, 6.992, 23.531], [1.663, 8.74, 23.105], [9.574, 3.491, 22.007], [9.859, 7.018, 19.84], [8.208, 6.994, 23.481], [8.208, -0.008, 23.479], [2.283, 0.327, 15.993], [6.156, 8.738, 19.586], [4.326, -0.005, 22.003], [6.524, 1.729, 16.308], [5.437, 8.745, 21.715], [7.466, 8.852, 17.809], [8.158, 5.246, 21.521], [4.804, 5.454, 18.01], [2.641, 3.465, 16.152], [1.334, 1.947, 16.753], [9.098, 1.489, 14.41], [9.533, 5.281, 10.764], [4.87, 4.359, 13.327], [6.273, 8.767, 16.094], [7.636, 1.74, 18.165], [8.058, 4.898, 14.124], [4.918, 8.519, 17.942], [1.55, 1.444, 11.828], [2.422, 9.114, 18.377], [9.993, 8.629, 17.822], [7.035, 4.905, 15.822], [5.941, 6.619, 13.744], [5.323, 0.023, 16.376], [0.022, -0.076, 14.726], [0.304, 2.897, 15.279], [1.391, 4.67, 14.751], [7.266, 3.551, 19.714], [6.031, 0.439, 12.53], [2.286, 4.528, 18.586], [10.099, 1.705, 17.666], [-0.127, 2.046, 12.734], [8.151, 3.162, 16.157]]}, "run_times": ["melt and quench of 2 cells with the learned potential PET-MAD, 64 runs (168 atoms): 2,200 to 5,643 s each on 4 vCPUs (AMD EPYC, Intel Xeon).", "r²SCAN relaxation, 127 runs (168 atoms): 482 to 7,716 s each on 16 vCPUs (AMD EPYC, Intel Xeon).", "HSE06 single point, 4 runs (168 atoms): 494 to 1,278 s each on 16 vCPUs (AMD EPYC, Intel Xeon)."]}